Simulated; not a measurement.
{"formula": "C15H12Cl2N2O2", "space_group": "P-1", "property": "electric field gradients and quadrupole couplings", "method": {"name": "r²SCAN+rVV10", "program": "dft", "known_error": "In our tests on 74 crystals, 83 quadrupole couplings of various elements lay typically 10% from the measured ones, and within 25% four times in five, though small ones can be far off."}, "notes": ["The gradients are for atoms at rest. Vzz is the tensor's principal value of largest size. A coupling is the size of eQVzz/h, for the isotope's tabulated quadrupole moment Q (Stone, IAEA, INDC(NDS)-0833, 2021). A site's number counts its element's sites in the structure's order.", "Our tests had no ²H, and no ¹⁴N in a molecule. Where water or a CH₃, NH₃ or NH₄ group turns, a measured coupling is an average, and can be far smaller.", "The remaining notes are on the crystal's structure and ground state.", "In a crystal of molecules, the gap in r²SCAN+rVV10 was typically 35 to 45% narrower than by G₀W₀ in our tests."], "caution": "Some of these results are doubtful; see the notes after them.", "values": {"sites": {"C1": {"Vzz_1e21_V_per_m2": 3.31, "asymmetry": 0.18}, "C2": {"Vzz_1e21_V_per_m2": 2.43, "asymmetry": 0.17}, "C3": {"Vzz_1e21_V_per_m2": 3.0, "asymmetry": 0.68}, "C4": {"Vzz_1e21_V_per_m2": -1.33, "asymmetry": 0.84}, "C5": {"Vzz_1e21_V_per_m2": 3.24, "asymmetry": 0.14}, "C6": {"Vzz_1e21_V_per_m2": -3.41, "asymmetry": 0.16}, "C7": {"Vzz_1e21_V_per_m2": 1.94, "asymmetry": 0.34}, "C8": {"Vzz_1e21_V_per_m2": 3.21, "asymmetry": 0.22}, "C9": {"Vzz_1e21_V_per_m2": 2.55, "asymmetry": 0.32}, "C10": {"Vzz_1e21_V_per_m2": 2.17, "asymmetry": 0.39}, "C11": {"Vzz_1e21_V_per_m2": 1.9, "asymmetry": 0.35}, "C12": {"Vzz_1e21_V_per_m2": 4.99, "asymmetry": 0.12}, "C13": {"Vzz_1e21_V_per_m2": -3.57, "asymmetry": 0.59}, "C14": {"Vzz_1e21_V_per_m2": -3.39, "asymmetry": 0.75}, "C15": {"Vzz_1e21_V_per_m2": 1.97, "asymmetry": 0.24}, "H1": {"Vzz_1e21_V_per_m2": 2.9, "asymmetry": 0.04, "isotope": "2H", "quadrupole_coupling_size_MHz": 0.201, "highest_NQR_line_MHz": 0.152}, "H2": {"Vzz_1e21_V_per_m2": 2.92, "asymmetry": 0.06, "isotope": "2H", "quadrupole_coupling_size_MHz": 0.202, "highest_NQR_line_MHz": 0.155}, "H3": {"Vzz_1e21_V_per_m2": 2.87, "asymmetry": 0.06, "isotope": "2H", "quadrupole_coupling_size_MHz": 0.198, "highest_NQR_line_MHz": 0.152}, "H4": {"Vzz_1e21_V_per_m2": 2.61, "asymmetry": 0.08, "isotope": "2H", "quadrupole_coupling_size_MHz": 0.18, "highest_NQR_line_MHz": 0.139}, "H5": {"Vzz_1e21_V_per_m2": 2.85, "asymmetry": 0.02, "isotope": "2H", "quadrupole_coupling_size_MHz": 0.197, "highest_NQR_line_MHz": 0.149}, "H6": {"Vzz_1e21_V_per_m2": 2.89, "asymmetry": 0.05, "isotope": "2H", "quadrupole_coupling_size_MHz": 0.2, "highest_NQR_line_MHz": 0.152}, "H7": {"Vzz_1e21_V_per_m2": 2.9, "asymmetry": 0.09, "isotope": "2H", "quadrupole_coupling_size_MHz": 0.2, "highest_NQR_line_MHz": 0.155}, "H8": {"Vzz_1e21_V_per_m2": 3.13, "asymmetry": 0.23, "isotope": "2H", "quadrupole_coupling_size_MHz": 0.216, "highest_NQR_line_MHz": 0.174}, "H9": {"Vzz_1e21_V_per_m2": 2.83, "asymmetry": 0.09, "isotope": "2H", "quadrupole_coupling_size_MHz": 0.196, "highest_NQR_line_MHz": 0.151}, "H10": {"Vzz_1e21_V_per_m2": 2.66, "asymmetry": 0.1, "isotope": "2H", "quadrupole_coupling_size_MHz": 0.184, "highest_NQR_line_MHz": 0.143}, "H11": {"Vzz_1e21_V_per_m2": 2.9, "asymmetry": 0.08, "isotope": "2H", "quadrupole_coupling_size_MHz": 0.2, "highest_NQR_line_MHz": 0.154}, "H12": {"Vzz_1e21_V_per_m2": 2.69, "asymmetry": 0.09, "isotope": "2H", "quadrupole_coupling_size_MHz": 0.186, "highest_NQR_line_MHz": 0.143}, "O1": {"Vzz_1e21_V_per_m2": -15.1, "asymmetry": 0.22, "isotope": "17O", "quadrupole_coupling_size_MHz": 9.34, "highest_NQR_line_MHz": 2.78}, "O2": {"Vzz_1e21_V_per_m2": 17.2, "asymmetry": 0.67, "isotope": "17O", "quadrupole_coupling_size_MHz": 10.7, "highest_NQR_line_MHz": 2.98}, "N1": {"Vzz_1e21_V_per_m2": -11.1, "asymmetry": 0.27, "isotope": "14N", "quadrupole_coupling_size_MHz": 5.47, "highest_NQR_line_MHz": 4.47}, "N2": {"Vzz_1e21_V_per_m2": -8.16, "asymmetry": 0.71, "isotope": "14N", "quadrupole_coupling_size_MHz": 4.03, "highest_NQR_line_MHz": 3.74}, "Cl1": {"Vzz_1e21_V_per_m2": 34.9, "asymmetry": 0.14, "Vzz_axis": "towards a neighbouring C", "isotope": "35Cl", "quadrupole_coupling_size_MHz": 69.0, "highest_NQR_line_MHz": 34.6}, "Cl2": {"Vzz_1e21_V_per_m2": 35.1, "asymmetry": 0.13, "Vzz_axis": "towards a neighbouring C", "isotope": "35Cl", "quadrupole_coupling_size_MHz": 69.3, "highest_NQR_line_MHz": 34.7}}}, "structure": {"cell": {"a": 7.079, "b": 7.78, "c": 13.465, "alpha": 79.33, "beta": 78.22, "gamma": 70.57}, "sites": [["C", "2i", 0.1063, 0.0946, 0.1963], ["C", "2i", 0.1142, 1.0006, 0.117], ["C", "2i", 0.1322, 0.1238, 0.3704], ["C", "2i", 0.1551, 1.0033, 0.2915], ["C", "2i", 0.1695, 0.8098, 0.1326], ["C", "2i", 0.2158, 0.8091, 0.3053], ["C", "2i", 0.2194, 0.7143, 0.2263], ["C", "2i", 0.2366, 0.306, 0.6954], ["C", "2i", 0.2421, 0.3862, 0.7776], ["C", "2i", 0.2924, 0.0333, 0.6091], ["C", "2i", 0.3001, 0.1147, 0.6961], ["C", "2i", 0.3072, 0.5264, 0.4173], ["C", "2i", 0.3089, 0.2734, 0.8646], ["C", "2i", 0.3664, 0.007, 0.7854], ["C", "2i", 0.3709, 0.0836, 0.8697], ["H", "2i", 0.0637, 0.243, 0.1859], ["H", "2i", 0.0758, 0.0761, 0.044], ["H", "2i", 0.1745, 0.7335, 0.0718], ["H", "2i", 0.1785, 0.4858, 0.4089], ["H", "2i", 0.1771, 0.3931, 0.6293], ["H", "2i", 0.192, 0.5341, 0.7742], ["H", "2i", 0.2577, 0.5661, 0.2383], ["H", "2i", 0.281, 0.899, 0.4625], ["H", "2i", 0.3345, 0.4901, 0.4961], ["H", "2i", 0.3477, 0.8834, 0.6138], ["H", "2i", 0.4219, -0.0047, 0.9373], ["H", "2i", 0.4426, 0.4583, 0.3664], ["O", "2i", 0.0396, 0.2886, 0.3594], ["O", "2i", 0.2661, 0.7214, 0.3974], ["N", "2i", 0.2206, 0.1335, 0.5297], ["N", "2i", 0.224, 0.0389, 0.4544], ["Cl", "2i", 0.3144, 0.3706, 0.9695], ["Cl", "2i", 0.4429, 0.7687, 0.7963]], "relaxed_in": "r²SCAN+rVV10", "starting_structure": "a measured one from the Crystallography Open Database"}, "ground_state": {"method": "r²SCAN+rVV10", "program": "dft", "energy_above_hull_meV_per_atom": 336, "magnetic_order": "none"}, "notes_on_the_results": {"notes": ["By Löwdin's projections, Cl1's p orbital along the axis of Vzz holds 1.27 electrons, and the two across it 1.93 each on average; Cl2's p orbital along the axis of Vzz holds 1.28 electrons, and the two across it 1.93 each on average. These counts move charge from anions to cations, so they compare only between sites with like neighbours, and to about 0.03 electron. In our tests such counts followed large changes of a gradient, but not always those of about 10%.", "Where the asymmetry is near 1, Vzz's sign and axis say little.", "The remaining notes are on the crystal's structure and ground state.", "Its volume ends 7% smaller than in the measured structure from which it began. The calculation leaves out thermal and zero-point expansion."]}, "run_times": {"this_property": ["r²SCAN+rVV10 single point with electric field gradients (66 atoms, 60 k-points): 41 s on 16 vCPUs (Intel Xeon).", "r²SCAN+rVV10 single point (66 atoms, 60 k-points): 66 s on 16 vCPUs (Intel Xeon).", "Together these used 29 vCPU-minutes."]}}